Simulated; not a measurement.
{"formula": "RbGaSiO4", "space_group": "P31c", "property": "orbital make-up of the electronic states", "method": {"name": "r²SCAN, with Löwdin's projections of the states", "program": "our DFT code", "known_error": "In our tests on 61 crystals, our DFT code and VASP agreed within 0.05 eV on a centre and 1 point on a share nine times in ten, but another choice of orbitals often changes a share by 10 to 60% of itself, and typically moves a centre by 0.1 eV, or by 0.3 for an early metal's d and 0.7 for a metal's p."}, "notes": ["Our DFT code projects the states on free atoms' orbitals, made orthogonal by Löwdin's method, and our own script averages over energy, so counts and shares are approximate.", "A shell's centre is the mean energy of the middle 80% of its filled states, over all its element's atoms, and its marks are the means around their 10% and 90% points. Its count includes its share of the bonds, so a formally empty shell has one too.", "What a shell has below the lowest energy that is counted, as in the 2s bands of N, O and F, is left out, so its count can be short.", "Energies are from the valence-band top, and states are counted down to −12 eV, or −17 for Rb 4p and Ga 4s. A shell may have gaps between its marks, so its centre is a mean and needn't be a level. Weight in a distant band can pull a mark far out, and the centre too.", "The shares of the highest filled and the lowest empty state are means over any states that are degenerate with them. Those within 0.3 eV can differ, since a flatter band nearby can outweigh that state.", "These states are calculated without spin–orbit coupling, which would split Rb 4p.", "The remaining notes are on the crystal's structure and ground state.", "The gap in r²SCAN is typically 20 to 30% too narrow, by our tests."], "caution": "Some of these results are doubtful; see the notes after them.", "values": {"filled_shells": {"Rb 4p": {"electrons_per_atom": 5.9, "centre_eV": -8.39, "lower_mark_eV": -8.5, "upper_mark_eV": -8.1}, "Ga 4s": {"electrons_per_atom": 0.4, "centre_eV": -6.47, "lower_mark_eV": -7.5, "upper_mark_eV": -3.9}, "Ga 4p": {"electrons_per_atom": 0.8, "centre_eV": -3.76, "lower_mark_eV": -6.4, "upper_mark_eV": -1.5}, "Si 3p": {"electrons_per_atom": 0.9, "centre_eV": -3.63, "lower_mark_eV": -5.8, "upper_mark_eV": -1.7}, "O 2p": {"electrons_per_atom": 5.1, "centre_eV": -2.1, "lower_mark_eV": -5.5, "upper_mark_eV": -0.3}}, "shares_within_0.3_eV_of_the_valence_band_top_percent": {"O 2p": 98, "the rest": 2}, "shares_within_0.3_eV_of_the_conduction_band_bottom_percent": {"Ga 4s": 12, "O 2p": 6, "Ga 4p": 1, "the rest": 81}, "shares_of_the_highest_filled_state_percent": {"O 2p": 99, "the rest": 1}, "shares_of_the_lowest_empty_state_percent": {"Ga 4s": 12, "O 2p": 4, "the rest": 84}}, "structure": {"cell": {"a": 5.278, "c": 8.971}, "sites": [["Rb", "2a", 0, 0, 0], ["Ga", "2b", "1/3", "2/3", 0.1924], ["Si", "2b", "1/3", "2/3", 0.8086], ["O", "2b", "1/3", "2/3", 0.989], ["O", "6c", 0.0243, 0.3953, 0.7503]], "relaxed_in": "r²SCAN", "starting_structure": "a calculated one, made by putting other elements into a structure from the Materials Project or the Crystallography Open Database and relaxing it with the learned potential PET-OMat"}, "ground_state": {"method": "r²SCAN", "program": "our DFT code", "energy_above_hull_meV_per_atom": 6, "magnetic_order": "none"}, "notes_on_the_results": {"notes": ["The highest energy at which Rb 4p holds most of the states is −8.22 eV, and the next band begins 0.45 eV above that.", "The rest of the states lies in shells that aren't named, such as most elements' outer s, or in no orbital, as between the atoms. At the conduction-band bottom it is so large that the named shells are a poor description. Most metals' empty p shells aren't projected on, so their neighbours' counts and shares take in part of that weight.", "The remaining notes are on the crystal's structure and ground state.", "The crystal lies 6 meV per atom above another structure of this formula, one built by analogy with a form of RbAlSiO₄, in space group Pna2_1."]}, "run_times": {"this_property": ["Our DFT code, r²SCAN single point with density of states (14 atoms, 108 k-points, 1,008-point k-mesh for the density of states): 31 s on 16 vCPUs (Intel Xeon)."]}}